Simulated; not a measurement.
{"formula": "SrIrGa3", "space_group": "I4mm", "property": "optical response and colour of a metal", "method": {"name": "r²SCAN", "program": "dft", "known_error": "In our tests on 21 metals, its reflectance near 633 nm missed the measured one by 4 percentage points in the median, but by 19 to 28 in copper, TiN and AuAl₂, and in an earlier test by 38 in VN."}, "notes": ["The spectrum is that of independent particles, without local fields or spin–orbit coupling. The free electrons' damping isn't calculated, but taken as 0.1 eV. The transitions between bands are smeared by 0.1 eV, and their lifetimes, which would smooth peaks and dips, are left out.", "A reflectance is a flat surface's at normal incidence, and the colour is that of its mirror reflection in daylight. They and ε are means over polarisations. The film is free-standing and has that mean ε, and the sunlight is AM1.5G. The sphere is far smaller than the wavelength, and a value for a range is a mean over photon energy.", "The lowest plasmon is taken as the first energy at which ε₁ rises through zero with an ε₂ under 2, or under 5 if that zero is sharp. The strongest peak of energy loss can lie far higher. Over 8 eV ε₁ often grazes zero, so the plasmon can be many eV wide, and another zero could have counted. Its energy hasn't been tested against measurement."], "values": {"unscreened_plasma_energy_of_free_electrons_eV": 5.27, "least_unscreened_plasma_energy_over_polarisations_eV": 4.4, "polarisation_of_plasmon_and_onset": "across c", "lowest_plasmon_eV": 13.62, "interband_onset_eV": null, "reflectance_percent": {"450 nm": 52, "550 nm": 67, "633 nm": 71, "650 nm": 72}, "permittivity_at_633_nm": {"ε1": -14, "ε2": 15}, "interband_ε2": {"0.5 eV": 52, "0.75 eV": 40, "1 eV": 40, "1.25 eV": 43, "1.5 eV": 29, "2 eV": 14, "3 eV": 7.0, "5 eV": 5.2}, "plasmonic_quality_−ε1/ε2_at_633_nm": 0.95, "colour_CIELAB": {"L*": 85, "a*": -1, "b*": 13, "C*": 13}, "sunlight_absorbed_by_an_opaque_piece_percent": 32, "daylight_through_a_10_nm_film_percent": 34, "width_of_hyperbolic_range_eV": 0.0, "absorption_of_a_small_sphere_in_water_um2_per_um3": {"400 to 700 nm": 26, "700 to 1350 nm": 3.6}, "mean_interband_ε2_from_800_to_2500_nm": 41}, "structure": {"cell": {"a": 4.391, "c": 10.542}, "sites": [["Sr", "2a", 0, 0, 0], ["Ir", "2a", 0, 0, 0.3675], ["Ga", "2a", 0, 0, 0.5992], ["Ga", "4b", 0, 0.5, 0.2545]], "relaxed_in": "r²SCAN", "starting_structure": "a calculated one from the Open Quantum Materials Database"}, "ground_state": {"method": "r²SCAN", "program": "dft", "energy_above_hull_meV_per_atom": 44, "magnetic_order": "none"}, "notes_on_the_results": {"notes": ["The free electrons' plasma energy is 5.27 eV (5.7 across c and 4.4 along c). The plasmon is given for light polarised across c, where the crystal conducts best. That polarisation's ε₁ first rises through zero at 3.14 eV, but with an ε₂ of 6.6 that is too damped to count as a plasmon. The lowest zero that is sharp, or has little loss, is the plasmon at 13.62 eV.", "Up to 8 eV, the mean ε₂ of the transitions between bands has local peaks of 54 at 0.6 eV, 44 at 1.2 eV, 8.3 at 3.7 eV and 6.5 at 5.9 eV. For light polarised across c, the ε₂ of the transitions between bands is already over 1 at 0.3 eV, the lowest energy that is looked at, so no onset is given. A clear window, in which it stays under 1 just above the plasmon, is looked for only where the plasmon lies under 5 eV.", "At 633 nm, depending on the polarisation, it reflects 70% across c and 73% along c, a contrast of 2 points by the unrounded values.", "The absorption of a small sphere of it in water has no strong, clear peak between 0.5 and 5 eV, but rises to 82 μm² per μm³ by 5 eV. The sphere's plasmon needs ε₁ near −3.5 and a small ε₂.", "From 4.95 eV to 5.74 eV, ε₁ is negative for one polarisation and positive for another, and that is the widest of several such stretches. But to count as hyperbolic it has to be larger in size than ε₂ in both, and no such range is 0.05 eV wide. Within that stretch it comes nearest at 5.14 eV, where ε is −0.86 + 5.0i across c and 0.98 + 5.8i along c.", "The remaining notes are on the crystal's structure and ground state.", "Another structure of this formula, one from Alexandria in space group Cmcm, lies 23 meV per atom below the crystal."]}, "run_times": {"this_property": ["r²SCAN single point with independent-particle optics (5 atoms, 576 k-points, 75 bands, k·p interpolation between the k-points): 57 s on 4 vCPUs (Intel Xeon)."]}}